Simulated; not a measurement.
{"formula": "C30H36B2O4", "space_group": "P-1", "property": "refractive index and optical absorption", "method": {"name": "r²SCAN+rVV10 by independent particles, moved to HSE06's gap, without excitons, local fields, phonons or spin–orbit coupling", "program": "dft", "known_error": "In our tests on three crystals of molecules or rare-gas atoms the refractive index was 6 to 9% too high, partly because their relaxed cells are denser than the measured ones."}, "notes": ["Local fields, which are strong in a molecule or a molecular ion, would lower the index most along its bonds, and can halve the birefringence, though they hardly changed a carbonate's.", "The onsets rest on HSE06's gap, which is too narrow in such crystals, and leave out excitons, which lower a real edge and so take back much of that error, or reverse it. In our two tests, that gap lay 0.3 and 0.4 eV above the measured edge of absorption.", "Coordinates of k are in the reciprocal axes of the conventional cell.", "The remaining notes are on the crystal's structure and ground state.", "In a crystal of molecules, the gap in r²SCAN+rVV10 was typically 35 to 45% narrower than by G₀W₀ in our tests."], "values": {"refractive_index_at_long_wavelengths": 1.76, "electronic_permittivity": 3.08, "refractive_index_at_589_nm": 1.81, "refractive_index_at_589_nm_by_polarisation": {"at 47° from a": 1.57, "at 39° from c": 1.83, "at 45° from a": 1.99}, "birefringence_at_long_wavelengths": 0.344, "birefringence_at_589_nm": 0.411, "abbe_number": 19, "onset_of_direct_absorption_at_1_per_μm_eV": 4.03, "onset_above_band_gap_eV": 0.1, "onset_of_direct_absorption_at_10_per_μm_eV": 4.03, "direct_absorption_at_589_nm_per_μm": 0, "efficiency_of_an_ideal_solar_cell_0.5_μm_thick_by_direct_absorption_percent": 0.0}, "structure": {"cell": {"a": 4.71, "b": 9.714, "c": 13.9, "alpha": 74.89, "beta": 82.77, "gamma": 83.98}, "sites": [["C", "2i", 0.0067, 0.2596, 0.0206], ["C", "2i", 0.0365, 0.6326, 0.8293], ["C", "2i", 0.1045, 0.5868, 0.6568], ["C", "2i", 0.1599, 0.7846, 0.052], ["C", "2i", 0.1774, 0.8926, 0.3735], ["C", "2i", 0.1847, 0.6557, 0.9145], ["C", "2i", 0.2328, 0.5626, 0.7565], ["C", "2i", 0.2777, 0.8222, 0.2993], ["C", "2i", 0.295, 0.0131, 0.3809], ["C", "2i", 0.2895, 0.4066, 0.5529], ["C", "2i", 0.304, 0.5377, 0.577], ["C", "2i", 0.3799, 0.0075, 0.7665], ["C", "2i", 0.5003, 0.8696, 0.2277], ["C", "2i", 0.4864, 0.3731, 0.4764], ["C", "2i", 0.4797, 0.9378, 0.6915], ["H", "2i", 0.0257, 0.8477, 0.0972], ["H", "2i", 0.0515, 0.2628, 0.2126], ["H", "2i", 0.0968, 0.4644, 0.33], ["H", "2i", 0.0511, 0.7019, 0.6292], ["H", "2i", 0.1084, 0.1643, 0.0693], ["H", "2i", 0.1496, 0.4303, 0.1406], ["H", "2i", 0.1836, 0.3228, 0.9796], ["H", "2i", 0.2193, 0.0656, 0.4402], ["H", "2i", 0.2539, 0.6909, 0.1038], ["H", "2i", 0.2623, 0.5529, 0.9618], ["H", "2i", 0.2023, 0.967, 0.8204], ["H", "2i", 0.2734, 0.4477, 0.7893], ["H", "2i", 0.3353, 0.8489, 0.0113], ["H", "2i", 0.3765, 0.7136, 0.8826], ["H", "2i", 0.3775, 0.8444, 0.6885], ["H", "2i", 0.4426, 0.6075, 0.7423], ["H", "2i", 0.4208, 0.1864, 0.8293], ["H", "2i", 0.4768, 0.2714, 0.4584], ["B", "2i", 0.0677, 0.2968, 0.603], ["O", "2i", 0.0392, 0.1794, 0.5654], ["O", "2i", 0.1274, 0.704, 0.3127]], "relaxed_in": "r²SCAN+rVV10", "starting_structure": "a measured one from the Crystallography Open Database"}, "ground_state": {"method": "r²SCAN+rVV10", "program": "dft", "energy_above_hull_meV_per_atom": 143, "magnetic_order": "none"}, "notes_on_the_results": {"notes": ["Every transition is moved up by 0.72 eV, which makes the least direct gap 4.03 eV, as in HSE06. The band gap in HSE06 is 3.93 eV, and without phonons nothing is absorbed between the two.", "The transition across r²SCAN+rVV10's least direct gap, at the zone-boundary point k = (0.5, 0, 0.5), is allowed: its Kane energy 2|p|²/m is 2.09 eV, as a mean over polarisations.", "Some polarisation reaches 1 per μm at 4.03 eV, and at 4.23 eV all of them do, a spread of 0.20 eV. The first polarisation lies at 36° from a and the last at 20° from c, 90° apart.", "Up to 11 eV, the mean ε₂, smoothed by 0.1 eV, has peaks of 4.0 at 4.1 eV, 3.3 at 5.7 eV and 2.7 at 6.5 eV.", "The remaining notes are on the crystal's structure and ground state.", "Its volume ends 6% smaller than in the measured structure from which it began. The calculation leaves out thermal and zero-point expansion."]}, "run_times": {"this_property": ["HSE06 single point with band energies (72 atoms, 12 k-points, bands at 6 k-points): 44 s on 32 vCPUs (Intel Xeon).", "r²SCAN+rVV10 single point with independent-particle optics (72 atoms, 30 k-points, 251 bands, k·p interpolation between the k-points): 32 s on 16 vCPUs (AMD EPYC).", "r²SCAN+rVV10 single point with independent-particle optics (72 atoms, 30 k-points, 1 k-point for the optics, 97 empty bands): 43 s on 16 vCPUs (Intel Xeon).", "Together these used 43 vCPU-minutes."]}}